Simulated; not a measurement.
{"formula": "V2MnAl", "space_group": "Immm", "property": "plasma frequency and Fermi velocity", "method": {"name": "r²SCAN", "program": "The DFT code and BoltzTraP2 26.3.1", "known_error": "In our tests on 28 metals, its plasma frequencies missed the measured ones by 13% in the median and were mostly too high, most of all in the magnets Fe and FeSn, at 1.7 and 2.6 times the measured."}, "notes": ["BoltzTraP2 interpolated the bands from 792 irreducible k-points. The sums over the Fermi surface are at 300 K, without spin–orbit coupling. The plasma frequency is Drude's, unscreened. All electrons are taken to have one mean free path λ, which isn't calculated. Correlations that make electrons heavier are left out.", "These are the figures of the magnetic order that is given, and can change much with that order.", "The remaining notes are on the crystal's structure and ground state.", "r²SCAN can give a metal moments that are too large, or that the real one lacks, and can choose the wrong order."], "structure": {"cell": {"a": 3.06, "b": 4.208, "c": 8.484}, "sites": [["V", "4i", 0, 0, 0.2386], ["Mn", "2b", 0, 0.5, 0.5], ["Al", "2d", 0.5, 0, 0.5]], "relaxed_in": "r²SCAN", "starting_structure": "a calculated one from the Alexandria database"}, "values": {"plasma_frequency_eV": 3.26, "rms_fermi_velocity_1e5_m_per_s": 2.54, "resistivity_times_mean_free_path_1e-16_ohm_m2": 12.6, "lowest_plasma_frequency_eV": 1.94, "highest_plasma_frequency_eV": 4.49, "resistivity_times_mean_free_path_along_best_axis_1e-16_ohm_m2": 6.96, "resistivity_times_mean_free_path_along_worst_axis_1e-16_ohm_m2": 32.6}, "ground_state": {"method": "r²SCAN", "program": "dft", "energy_above_hull_meV_per_atom": 53, "magnetic_order": "antiferromagnetic"}, "notes_on_the_results": {"notes": ["The plasma frequency is 4.49 eV along a, 2.83 along b and 1.94 along c, with a root mean square of 3.26. On their own k-mesh, these sums have 0.86 states per eV and atom at the Fermi level.", "The resistivity times λ is 6.96 × 10⁻¹⁶ Ω m² along a, 15.5 along b and 32.6 along c, with a harmonic mean of 12.6."]}, "run_times": {"this_property": ["r²SCAN single point with band energies, 5 runs (8 atoms, 800 k-points, spin-polarised): from 10 s (bands at 130 k-points) to 22 s (bands at 792 k-points) on 16 vCPUs (AMD EPYC), summing to 77 s.", "BoltzTraP2, band interpolation and Boltzmann transport, 3 runs (8 atoms, 16 bands): from 5 s (130 irreducible k-points) to 9 s (792 irreducible k-points) on 4 vCPUs (AMD EPYC), summing to 20 s.", "Together these used 22 vCPU-minutes."]}}